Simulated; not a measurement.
{"series": "dissociative adsorption, as the crystal changes (reaction: SiH₂Cl₂(g) → SiH₂Cl* + Cl*; face: (001)-2×1; cover of the other sites: none; site: whichever two nearby dimer atoms give the lowest path; strain: strained by −1.5% in its plane)", "what_changes": "the crystal", "about": "These values are gathered from the members' own records, and the series may have further members that aren't given here. A pair of members is compared in the methods that have both. The methods disagree on it if two put it in opposite orders, each by more than any stated margin, and it's otherwise too close to tell if one is within that margin. Signs are counted likewise. A percentage is null where the mean size is within the margin. Agreement between methods doesn't show that they're right.", "quantities": [{"quantity": "the adsorption energy, in eV", "methods_and_checks": ["Plane-wave PAW DFT on slabs in the DFT code, with no zero-point terms. A learned potential proposed the structures, r²SCAN+rVV10 converged them, and any other method is a single point on those. This sort of step missed our check against measurements. Against 3 measured activation energies of hydrides' and HCl's sticking on Si(001) and Ge(001), with zero-point terms added and the lowest of our mechanisms for each, r²SCAN+rVV10 was off by 0.33 eV on average (98% of their mean size), and too low in each. On the same structures the error was 0.26 eV (77%) in HSE06-D3(BJ), 0.21 eV (62%) in rev-vdW-DF2, 0.19 eV (57%) in RPBE. An apparent activation energy of sticking is only a rough measure of the saddle's energy from the gas. RPBE has no dispersion term, so can put a state that dispersion binds, as it does a large adsorbed molecule, far too high. The methods' agreement is therefore also counted without it."], "members": [{"member": "Ge, at whichever two nearby dimer atoms give the lowest path (bare Ge and bare Ge)", "r²SCAN+rVV10": -0.43, "HSE06-D3(BJ)": -0.59, "rev-vdW-DF2": -0.38, "RPBE": 0.24}, {"member": "Si, at whichever two nearby dimer atoms give the lowest path (bare Si and bare Si)", "r²SCAN+rVV10": -0.46, "HSE06-D3(BJ)": -0.6, "rev-vdW-DF2": -0.43, "RPBE": 0.11}], "agreement": {"margin": 0.03, "all methods but RPBE": {"on_each_member's_sign": {"agree": 2, "disagree": 0}, "on_each_pair's_order": {"agree": 0, "disagree": 0, "too_close_to_tell": 1}}, "all methods": {"on_each_member's_sign": {"agree": 0, "disagree": 2}, "on_each_pair's_order": {"agree": 0, "disagree": 0, "too_close_to_tell": 1}}, "HSE06-D3(BJ) against r²SCAN+rVV10": {"on_each_member's_sign": {"agree": 2, "disagree": 0}, "on_each_pair's_order": {"agree": 0, "disagree": 0, "too_close_to_tell": 1}, "mean_difference": -0.15, "mean_absolute_difference_as_percent_of_the_mean_size": 33.7, "mean_absolute_difference_in_changes_between_members_as_percent_of_their_mean_size": 66.7}, "rev-vdW-DF2 against r²SCAN+rVV10": {"on_each_member's_sign": {"agree": 2, "disagree": 0}, "on_each_pair's_order": {"agree": 0, "disagree": 0, "too_close_to_tell": 1}, "mean_difference": 0.04, "mean_absolute_difference_as_percent_of_the_mean_size": 9.0, "mean_absolute_difference_in_changes_between_members_as_percent_of_their_mean_size": 66.7}, "RPBE against r²SCAN+rVV10": {"on_each_member's_sign": {"agree": 0, "disagree": 2}, "on_each_pair's_order": {"agree": 0, "disagree": 0, "too_close_to_tell": 1}, "mean_difference": 0.62, "mean_absolute_difference_as_percent_of_the_mean_size": 139.3, "mean_absolute_difference_in_changes_between_members_as_percent_of_their_mean_size": 333.3}}}, {"quantity": "the reaction energy, in eV", "methods_and_checks": ["Plane-wave PAW DFT on slabs in the DFT code, with no zero-point terms. A learned potential proposed the structures, r²SCAN+rVV10 converged them, and any other method is a single point on those. This sort of step missed our check against measurements. Against 3 measured activation energies of hydrides' and HCl's sticking on Si(001) and Ge(001), with zero-point terms added and the lowest of our mechanisms for each, r²SCAN+rVV10 was off by 0.33 eV on average (98% of their mean size), and too low in each. On the same structures the error was 0.26 eV (77%) in HSE06-D3(BJ), 0.21 eV (62%) in rev-vdW-DF2, 0.19 eV (57%) in RPBE. An apparent activation energy of sticking is only a rough measure of the saddle's energy from the gas. RPBE has no dispersion term, so can put a state that dispersion binds, as it does a large adsorbed molecule, far too high. The methods' agreement is therefore also counted without it."], "members": [{"member": "Ge, at whichever two nearby dimer atoms give the lowest path (bare Ge and bare Ge)", "r²SCAN+rVV10": -1.21, "HSE06-D3(BJ)": -1.35, "rev-vdW-DF2": -0.98, "RPBE": -0.26}, {"member": "Si, at whichever two nearby dimer atoms give the lowest path (bare Si and bare Si)", "r²SCAN+rVV10": -2.3, "HSE06-D3(BJ)": -2.48, "rev-vdW-DF2": -2.14, "RPBE": -1.48}], "agreement": {"margin": 0.03, "all methods but RPBE": {"on_each_member's_sign": {"agree": 2, "disagree": 0}, "on_each_pair's_order": {"agree": 1, "disagree": 0}}, "all methods": {"on_each_member's_sign": {"agree": 2, "disagree": 0}, "on_each_pair's_order": {"agree": 1, "disagree": 0}}, "HSE06-D3(BJ) against r²SCAN+rVV10": {"on_each_member's_sign": {"agree": 2, "disagree": 0}, "on_each_pair's_order": {"agree": 1, "disagree": 0}, "mean_difference": -0.16, "mean_absolute_difference_as_percent_of_the_mean_size": 9.1, "mean_absolute_difference_in_changes_between_members_as_percent_of_their_mean_size": 3.7}, "rev-vdW-DF2 against r²SCAN+rVV10": {"on_each_member's_sign": {"agree": 2, "disagree": 0}, "on_each_pair's_order": {"agree": 1, "disagree": 0}, "mean_difference": 0.195, "mean_absolute_difference_as_percent_of_the_mean_size": 11.1, "mean_absolute_difference_in_changes_between_members_as_percent_of_their_mean_size": 6.4}, "RPBE against r²SCAN+rVV10": {"on_each_member's_sign": {"agree": 2, "disagree": 0}, "on_each_pair's_order": {"agree": 1, "disagree": 0}, "mean_difference": 0.885, "mean_absolute_difference_as_percent_of_the_mean_size": 50.4, "mean_absolute_difference_in_changes_between_members_as_percent_of_their_mean_size": 11.9}}}]}